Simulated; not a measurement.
{"formula": "PtPb4", "space_group": "P4/nbm", "property": "optical response and colour of a metal", "method": {"name": "r²SCAN", "program": "dft", "known_error": "In our tests on 21 metals, its reflectance near 633 nm missed the measured one by 4 percentage points in the median, but by 19 to 28 in copper, TiN and AuAl₂, and in an earlier test by 38 in VN."}, "notes": ["The spectrum is that of independent particles, without local fields or spin–orbit coupling. The free electrons' damping isn't calculated, but taken as 0.1 eV. The transitions between bands are smeared by 0.1 eV, and their lifetimes, which would smooth peaks and dips, are left out.", "A reflectance is a flat surface's at normal incidence, and the colour is that of its mirror reflection in daylight. They and ε are means over polarisations. The film is free-standing and has that mean ε, and the sunlight is AM1.5G. The sphere is far smaller than the wavelength, and a value for a range is a mean over photon energy.", "The lowest plasmon is taken as the first energy at which ε₁ rises through zero with an ε₂ under 2, or under 5 if that zero is sharp. The strongest peak of energy loss can lie far higher. Over 8 eV ε₁ often grazes zero, so the plasmon can be many eV wide, and another zero could have counted. Its energy hasn't been tested against measurement."], "structure": {"origin_choice": 2, "cell": {"a": 6.74, "c": 6.069}, "sites": [["Pt", "2a", 0.25, 0.25, 0], ["Pb", "8m", 0.0753, 0.9247, 0.2517]], "relaxed_in": "r²SCAN", "starting_structure": "a measured one from the Crystallography Open Database"}, "values": {"unscreened_plasma_energy_of_free_electrons_eV": 4.81, "least_unscreened_plasma_energy_over_polarisations_eV": 4.68, "polarisation_of_plasmon_and_onset": "none, as they are those of the mean ε", "lowest_plasmon_eV": 11.86, "interband_onset_eV": null, "reflectance_percent": {"450 nm": 61, "550 nm": 62, "633 nm": 71, "650 nm": 72}, "permittivity_at_633_nm": {"ε1": -15, "ε2": 19}, "interband_ε2": {"0.5 eV": 98, "0.75 eV": 73, "1 eV": 58, "1.25 eV": 45, "1.5 eV": 35, "2 eV": 18, "3 eV": 14, "5 eV": 5.9}, "plasmonic_quality_−ε1/ε2_at_633_nm": 0.78, "colour_CIELAB": {"L*": 84, "a*": 5, "b*": 3, "C*": 6}, "sunlight_absorbed_by_an_opaque_piece_percent": 29, "daylight_through_a_10_nm_film_percent": 24, "width_of_hyperbolic_range_eV": 0.0, "absorption_of_a_small_sphere_in_water_um2_per_um3": {"400 to 700 nm": 15, "700 to 1350 nm": 2.9}, "mean_interband_ε2_from_800_to_2500_nm": 59}, "ground_state": {"method": "r²SCAN", "program": "dft", "energy_above_hull_meV_per_atom": 0, "magnetic_order": "none"}, "notes_on_the_results": {"notes": ["The DFT code found the electrons' ground state again for the spectrum, with its own PAW datasets, at the structure that an earlier build had relaxed. The spectrum's ε₁ includes, at each photon energy, the part from the empty bands above those that are summed, and from the atoms' cores where their datasets allow that.", "The free electrons' plasma energy is 4.81 eV (4.7 across c and 5.0 along c). With the transitions between bands, the lowest plasmon lies at 11.86 eV, where the mean ε₁ rises through zero and ε₂, with the free electrons' part, is 0.88.", "The mean ε₂ of the transitions between bands is already over 1 at 0.3 eV, the lowest energy that is looked at, so no onset is given. A clear window, in which it stays under 1 just above the plasmon, is looked for only where the plasmon lies under 5 eV.", "At 633 nm, depending on the polarisation, it reflects 69% across c and 75% along c, a contrast of 5 points by the unrounded values.", "The absorption of a small sphere of it in water has no strong, clear peak between 0.5 and 5 eV, but rises to 76 μm² per μm³ by 5 eV. The sphere's plasmon needs ε₁ near −3.5 and a small ε₂."]}, "run_times": {"this_property": ["r²SCAN single point with independent-particle optics (10 atoms, 250 k-points, 88 empty bands, k·p interpolation between the k-points): 68 s on 16 vCPUs (Intel Xeon)."]}}